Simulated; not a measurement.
{"formula": "Ca(VO)2(PO4)2·4H2O", "space_group": "P1", "property": "effective masses", "method": {"name": "r²SCAN+U without spin–orbit coupling or phonons, as the bare bands' conductivity masses, averaged over each edge's carriers at 300 K", "program": "The DFT code and BoltzTraP2 26.3.1"}, "notes": ["A carrier's mass is the harmonic mean over directions.", "The distance to the next band is the least at one k-point, among the states within 0.1 eV of the edge.", "A density-of-states mass is that of one band with both spins which would hold as many carriers.", "The moments are held in their order, which a real crystal may have lost at 300 K. Another order, even of nearly the same energy, can halve or double a heavy mass.", "Values are capped at 50 mₑ. A heavier mass is only rough, and the interpolation's noise can make it far too light.", "These masses can depend strongly on the U, and with the same U two codes differed by a quarter in one of our tests. Real carriers in such a crystal may hop as small polarons, which are left out.", "Coordinates of k are in the reciprocal axes of the conventional cell.", "The remaining notes are on the crystal's structure and ground state.", "r²SCAN+U can choose the wrong magnetic order, or give one to a crystal that really has none.", "A U can give moments to a compound with one d electron that really has none, as it does the metal SrVO₃, and VO₂, whose ions really pair."], "caution": "Some of these results are doubtful; see the notes after them.", "values": {"electron_mass_mₑ": 13, "electron_masses_by_direction_mₑ": {"at 5° from b": 8.4, "at 5° from a": 10, "normal to the ab plane": "over 50"}, "electron_density_of_states_mass_mₑ": 11, "effective_density_of_conduction_states_at_300_K_per_cm3": 9.7e+20, "conduction_bottom_at": "near k = (0.47, 0.51, −0.12)", "distance_to_the_next_conduction_band_of_its_spin_eV": 0.0, "distance_to_the_conduction_bottom_of_the_other_spin_eV": 0.75, "hole_mass_mₑ": 6.1, "hole_masses_by_direction_mₑ": {"at 15° from a": 3.8, "at 16° from b": 4.4, "normal to the ab plane": "over 50"}, "hole_density_of_states_mass_mₑ": 4.9, "effective_density_of_valence_states_at_300_K_per_cm3": 2.7e+20, "valence_top_at": "zone-boundary point k = (0, 0, 0.5)", "distance_to_the_next_valence_band_of_its_spin_eV": 0.11, "distance_to_the_valence_top_of_the_other_spin_eV": 1.48}, "structure": {"cell": {"a": 6.343, "b": 6.34, "c": 6.599, "alpha": 107.06, "beta": 94.07, "gamma": 89.69}, "sites": [["Ca", "1a", -0.0139, -0.0087, -0.0114], ["V", "1a", 0.2022, 0.5293, 0.6233], ["V", "1a", 0.6919, 0.9619, 0.4438], ["H", "1a", 0.105, 0.5558, 0.0434], ["H", "1a", 0.2954, 0.7223, 0.1273], ["H", "1a", 0.3349, 0.213, 0.9181], ["H", "1a", 0.3435, 0.2817, 1.1697], ["H", "1a", 0.6017, 0.751, 0.9455], ["H", "1a", 0.5429, 0.9937, 0.0551], ["H", "1a", 0.8158, 0.4645, 0.1584], ["H", "1a", 0.832, 0.3973, 0.9085], ["P", "1a", 0.1925, 0.9972, 0.5222], ["P", "1a", 0.693, 0.4976, 0.5391], ["O", "1a", 0.1684, 0.8551, 0.6732], ["O", "1a", 0.196, 0.4569, 0.3707], ["O", "1a", 0.1979, 0.6583, 0.0023], ["O", "1a", 0.2219, 0.234, 0.6719], ["O", "1a", 0.3417, 0.1561, 0.0416], ["O", "1a", 0.381, 0.9239, 0.3871], ["O", "1a", 0.514, 0.5717, 0.691], ["O", "1a", 0.6488, 0.8797, 0.0658], ["O", "1a", 0.6643, 0.2572, 0.404], ["O", "1a", 0.702, 0.6322, 0.3789], ["O", "1a", 0.7367, 0.0217, 0.6969], ["O", "1a", 0.893, 0.3737, 0.0393], ["O", "1a", 0.8966, 0.5358, 0.6895], ["O", "1a", 0.9959, 0.9732, 0.3638]], "relaxed_in": "r²SCAN+U (U = 1 eV on V)", "starting_structure": "a measured one from the Crystallography Open Database"}, "ground_state": {"method": "r²SCAN+U", "program": "dft", "energy_above_hull_meV_per_atom": 0, "magnetic_order": "ferromagnetic", "kind_of_order_is_decided_in_this_method": false}, "notes_on_the_results": {"notes": ["Electrons, whose edge lies at a point near k = (0.47, 0.51, −0.12): 8.36 mₑ at 5° from b, 10.5 at 5° from a and 130 normal to the ab plane, with a harmonic mean of 13.5. Their density-of-states mass, that of one band with both spins which would hold as many carriers as all their valleys do, is 11.4 mₑ. At the edge's own wavevector, the next band of its spin lies 0.01 eV higher. Among the states within 0.1 eV of the edge, that vertical distance falls to zero. The other spin's edge lies about 0.75 eV higher.", "Holes, whose edge lies at the zone-boundary point k = (0, 0, 0.5): 3.82 mₑ at 15° from a, 4.44 at 16° from b and 250 normal to the ab plane, with a harmonic mean of 6.11. Their density-of-states mass, that of one band with both spins which would hold as many carriers as all their valleys do, is 4.93 mₑ. At the edge's own wavevector, the next band of its spin lies 0.20 eV lower. Among the states within 0.1 eV of the edge, that vertical distance falls to about 0.11 eV. The other spin's edge lies about 1.48 eV lower.", "The gap of these bands, 2.07 eV, is well under HSE06's, 3.76, but HSE06 can overstate the gaps of such compounds, so either may be the nearer.", "The remaining notes are on the crystal's structure and ground state.", "The magnetic order is undecided, since the lowest states are too close to rank with confidence."], "on_the_method": {"known_error": "We have no test on magnets or on bands as narrow as its electrons' and holes', whose masses depend strongly on the functional and the U, and whose real carriers often hop as small polarons."}}, "run_times": {"this_property": ["r²SCAN+U single point with band energies, 5 runs (27 atoms, 180 k-points, spin-polarised): from 45 s (bands at 1 k-point) to 1.8 min (bands at 303 k-points) on 16 vCPUs (AMD EPYC), summing to 6.5 min.", "BoltzTraP2, band interpolation and Boltzmann transport (27 atoms, 6 bands, 385 irreducible k-points): 5 s on 4 vCPUs (AMD EPYC).", "Together these used 1.7 vCPU-hours."]}}